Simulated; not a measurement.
{"formula": "Sr2NF", "space_group": "I4_1/amd", "property": "refractive index and optical absorption", "method": {"name": "r²SCAN by independent particles, moved to HSE06's gap, without excitons, local fields, phonons or spin–orbit coupling", "program": "dft", "known_error": "In our tests on 54 crystals with direct gaps over 1.2 eV, it missed the refractive index measured below the gap by 3% on average, while Abbe numbers were about a quarter too high, and absorption near the edge was often only half the measured."}, "notes": ["The onsets share the error of HSE06's gap. In our tests on 150 semiconductors to which it gave 1 to 4 eV, HSE06 missed the measured gap by 0.3 eV on average, and was up to about 1 eV too narrow in ionic ones.", "The remaining notes are on the crystal's structure and ground state.", "The gap in r²SCAN is typically 20 to 30% too narrow, by our tests."], "structure": {"origin_choice": 2, "cell": {"a": 5.27, "c": 10.903}, "sites": [["Sr", "8e", 0, 0.25, 0.1064], ["N", "4a", 0, 0.75, 0.125], ["F", "4b", 0, 0.25, 0.375]], "relaxed_in": "r²SCAN", "starting_structure": "a calculated one from the Alexandria database"}, "values": {"refractive_index_at_long_wavelengths": 2.1, "electronic_permittivity": 4.42, "refractive_index_at_589_nm": 2.32, "refractive_index_at_589_nm_by_polarisation": {"across c": 2.26, "along c": 2.44}, "birefringence_at_long_wavelengths": 0.133, "birefringence_at_589_nm": 0.173, "abbe_number": null, "onset_of_direct_absorption_at_1_per_μm_eV": 2.36, "onset_above_band_gap_eV": 0.36, "onset_of_direct_absorption_at_10_per_μm_eV": 2.69, "direct_absorption_at_589_nm_per_μm": 0, "efficiency_of_an_ideal_solar_cell_0.5_μm_thick_by_direct_absorption_percent": 12.7}, "ground_state": {"method": "r²SCAN", "program": "dft", "energy_above_hull_meV_per_atom": 17, "magnetic_order": "none"}, "notes_on_the_results": {"notes": ["Every transition is moved up by 0.59 eV, which makes the least direct gap 2.10 eV, as in HSE06. The band gap in HSE06 is 2.00 eV, and without phonons nothing is absorbed between the two.", "The transition across r²SCAN's least direct gap, at Γ, is forbidden or nearly so: its Kane energy 2|p|²/m is under 0.01 eV. The first transition at that point whose mean Kane energy is 1 eV or more lies 0.22 eV higher.", "Some polarisation reaches 1 per μm at 2.33 eV, and at 2.44 eV all of them do, a spread of 0.11 eV. By axis, it is first reached at 2.33 eV across c and 2.44 eV along c.", "Up to 9 eV, the mean ε₂, smoothed by 0.1 eV, has peaks of 3.7 at 5.0 eV and 3.9 at 8.4 eV.", "The mean index rises by 0.3192 from 656 to 486 nm, for an Abbe number of 4.1, which doesn't count, since the crystal absorbs at or near those wavelengths.", "Sunlight (AM1.5G) offers 14.6 mA/cm² above the band gap of 2.00 eV, of which a film 500 nm thick on a mirror, with no reflection at its front, absorbs 8.2 by direct transitions. With only the radiative loss of a perfect absorber with that gap, a film's efficiency would be 12.7%.", "The remaining notes are on the crystal's structure and ground state.", "The crystal lies 17 meV per atom above another structure of this formula, one built by analogy in space group R-3m."]}, "run_times": {"this_property": ["HSE06 single point with band energies (8 atoms, 5×5×5 k-mesh, bands at 3 k-points): 6 s on 16 vCPUs (AMD EPYC).", "r²SCAN single point with independent-particle optics (8 atoms, 147 k-points, 83 bands, k·p interpolation between the k-points): 32 s on 4 vCPUs (Intel Xeon).", "r²SCAN single point with independent-particle optics (8 atoms, 147 k-points, 1 k-point for the optics, 34 empty bands): 12 s on 4 vCPUs (Intel Xeon).", "Together these used 4.5 vCPU-minutes."]}}